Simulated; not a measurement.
{"pair": "S–Ca", "atomic_numbers": [16, 20], "series": ["Short-range repulsion between S and another atom", "Short-range repulsion between Ca and another atom"], "about": "The energy of two neutral atoms as they're pushed together, over that of the separate atoms in the same method. It sets how an ion scatters and slows in plasma etching, sputtering and implantation. Each value is that of the lowest electronic state found with the nuclei at rest. A real collision can be too fast to stay in that state, and can eject electrons, and in a solid the neighbours change the last few eV.", "method": "All-electron calculations in PySCF, spin-unrestricted, with scalar relativity (spin-free X2C), Gaussian nuclei, density fitting and no spin–orbit coupling. The basis is Dyall's uncontracted all-electron triple-zeta one, to which we added even-tempered diffuse functions, and d and f functions in its gaps. It has no counterpoise correction. Of the functionals, r²SCAN is the main one, and only ωB97M-V has a term for dispersion.", "search": "At each distance r²SCAN searched the spins and the numbers of filled σ, π, δ and φ orbitals, in the like double-zeta basis, with real orbitals and the symmetry C2v. It moved one electron at a time, tried the neighbouring distances' configurations and orbitals, and tried opposite spins on the two atoms. The other methods ranked up to twelve of its configurations within 2 eV of its lowest, in that basis. Its own lowest few and each of theirs were then run in the triple-zeta basis, where each method gives its lowest. They all start from r²SCAN's orbitals, so they can miss a state that it puts higher or lacks, as where Hartree–Fock would part the two spins further, or slide into another of the same symmetry. No solution's stability was tested, so one may be a saddle point, and too high. For each free atom, up to eight within 2 eV were run in every method. A d-block atom was also run from every high-spin filling of its s and d orbitals, and of their hybrids. Under about 100 eV, Hartree–Fock then made a like search of its own for the pair, and gives the lower of its two results. MP2 and CCSD(T) weren't run on that search's states.", "correlated_methods": "CCSD(T) is unrestricted MP2 in the triple-zeta basis, plus the difference between CCSD(T) and MP2 in the double-zeta one, without its highest empty orbitals. For the pair it's the lowest over the configurations that are lowest in r²SCAN, ωB97M-V or MP2. A run with an amplitude over 0.6 has broken down, and isn't counted, for the pair or for an atom. CCSD(T) also needs the same Hartree–Fock determinant in both bases. So under 100 eV it isn't given where a jump in the difference between their MP2 correlation energies suggests otherwise, as at about 0.2% of points. MP2 and CCSD(T) correlate all 36 electrons.", "formulas": "ZBL, Kr–C and Molière aren't calculations of this pair. They're the general screened Coulomb formulas that simulators of sputtering and implantation use, with the last two on Firsov's screening length, as in SDTrimSP's manual (Mutzke et al., report IPP 2019-02).", "numerical_checks": "A sample of 89 pairs was searched again, about twice as widely. Atoms with open d shells are the hardest to search, and there is one such atom in 39 of those pairs, and two in 14. Of the sample's 1845 distances, the second search was over 0.05 eV lower at 5 (at worst by 0.08 eV, for Mg–La at 2.2 Å, or 4% of its energy of 2.11 eV), and the first at 4 (at worst by 0.12 eV, for Br–Zr at 2 Å, or 7.1% of its energy of -1.67 eV). At 24 test geometries of 12 pairs, a much finer grid, exact integrals on the same density, and dropping fewer nearly dependent functions each moved r²SCAN's repulsion by at most 0.004 eV, and at most 0.7%.", "lab_check": "This sort of pair hasn't been checked against measurements, which we have only for pairs of noble gases. Pairs of noble gases missed our check against 26 curves of 14 pairs, which were fitted to the scattering of fast beams between 1954 and 1974, and mostly come from one review (Leonas, Sov. Phys. Usp. 15, 266 (1973)). At the middles of those curves, from 0.4 to 78 eV, r²SCAN's closest approach is off by a mean 5.4% (the mark was 5%, the signed mean is +3.7% and the worst 13%), CCSD(T)'s by 5.4% and the ZBL formula's by 9.7%. In its changes between pairs, of a mean 0.61 Å, r²SCAN is off by 21% (the mark was a third), with the right sign in 219 of the 222 over 0.1 Å.", "doubts": ["Some of these results are doubtful; see the notes after them."], "free_atoms_in_r²SCAN": {"S": {"spin": 2, "highest_filled_level_eV": -6.39}, "Ca": {"spin": 0, "highest_filled_level_eV": -3.83}}, "energies_eV": [{"distance_Å": 0.15, "r²SCAN": 11145.0, "LDA": 11128.1, "PBE0": 11143.4, "ωB97M-V": 11148.5, "Hartree–Fock": 11156.6, "MP2": 11147.6, "CCSD(T)": 11148.8, "ZBL": 10846.5, "Kr–C": 11092.6, "Molière": 10636.5}, {"distance_Å": 0.2, "r²SCAN": 6394.2, "LDA": 6379.6, "PBE0": 6392.6, "ωB97M-V": 6396.9, "Hartree–Fock": 6403.2, "MP2": 6395.4, "CCSD(T)": 6396.4, "ZBL": 6258.4, "Kr–C": 6471.1, "Molière": 6243.3}, {"distance_Å": 0.25, "r²SCAN": 4072.0, "LDA": 4058.1, "PBE0": 4070.2, "ωB97M-V": 4074.1, "Hartree–Fock": 4080.2, "MP2": 4073.0, "CCSD(T)": 4073.9, "ZBL": 3920.4, "Kr–C": 4115.4, "Molière": 4024.9}, {"distance_Å": 0.3, "r²SCAN": 2802.9, "LDA": 2790.4, "PBE0": 2802.1, "ωB97M-V": 2805.1, "Hartree–Fock": 2815.3, "MP2": 2806.1, "CCSD(T)": 2807.6, "ZBL": 2595.0, "Kr–C": 2767.6, "Molière": 2766.2}, {"distance_Å": 0.35, "r²SCAN": 1929.4, "LDA": 1919.5, "PBE0": 1928.8, "ωB97M-V": 1931.4, "Hartree–Fock": 1938.4, "MP2": 1931.3, "CCSD(T)": 1932.6, "ZBL": 1789.0, "Kr–C": 1935.8, "Molière": 1990.0}, {"distance_Å": 0.4, "r²SCAN": 1363.7, "LDA": 1355.6, "PBE0": 1363.4, "ωB97M-V": 1365.5, "Hartree–Fock": 1371.3, "MP2": 1364.8, "CCSD(T)": 1365.9, "ZBL": 1273.1, "Kr–C": 1394.4, "Molière": 1480.3}, {"distance_Å": 0.45, "r²SCAN": 995.1, "LDA": 988.4, "PBE0": 995.1, "ωB97M-V": 996.8, "Hartree–Fock": 1001.9, "MP2": 996.0, "CCSD(T)": 997.0, "ZBL": 929.6, "Kr–C": 1028.1, "Molière": 1128.9}, {"distance_Å": 0.5, "r²SCAN": 748.3, "LDA": 742.5, "PBE0": 748.4, "ωB97M-V": 749.9, "Hartree–Fock": 754.7, "MP2": 749.2, "CCSD(T)": 750.0, "ZBL": 693.3, "Kr–C": 772.6, "Molière": 877.3}, {"distance_Å": 0.6, "r²SCAN": 456.3, "LDA": 451.5, "PBE0": 456.5, "ωB97M-V": 457.7, "Hartree–Fock": 462.5, "MP2": 457.5, "CCSD(T)": 458.0, "ZBL": 405.5, "Kr–C": 456.8, "Molière": 551.6}, {"distance_Å": 0.7, "r²SCAN": 299.4, "LDA": 295.1, "PBE0": 299.8, "ωB97M-V": 300.9, "Hartree–Fock": 304.6, "MP2": 301.1, "CCSD(T)": 301.4, "ZBL": 249.8, "Kr–C": 283.5, "Molière": 359.8}, {"distance_Å": 0.8, "r²SCAN": 198.0, "LDA": 194.3, "PBE0": 198.3, "ωB97M-V": 199.5, "Hartree–Fock": 203.4, "MP2": 199.4, "CCSD(T)": 199.8, "ZBL": 159.8, "Kr–C": 182.7, "Molière": 240.5}, {"distance_Å": 0.9, "r²SCAN": 126.8, "LDA": 123.6, "PBE0": 127.1, "ωB97M-V": 128.1, "Hartree–Fock": 133.3, "MP2": 127.6, "CCSD(T)": 128.5, "ZBL": 105.4, "Kr–C": 121.3, "Molière": 163.6}, {"distance_Å": 1.0, "r²SCAN": 80.07, "LDA": 77.58, "PBE0": 80.62, "ωB97M-V": 81.51, "Hartree–Fock": 86.22, "MP2": 81.33, "CCSD(T)": 82.11, "ZBL": 71.11, "Kr–C": 82.42, "Molière": 112.7}, {"distance_Å": 1.1, "r²SCAN": 51.28, "LDA": 48.68, "PBE0": 51.6, "ωB97M-V": 52.0, "Hartree–Fock": 56.65, "MP2": 51.93, "CCSD(T)": 52.64, "ZBL": 48.95, "Kr–C": 57.06, "Molière": 78.52}, {"distance_Å": 1.2, "r²SCAN": 33.46, "LDA": 31.1, "PBE0": 33.72, "ωB97M-V": 34.05, "Hartree–Fock": 38.53, "MP2": 34.1, "CCSD(T)": 34.74, "ZBL": 34.27, "Kr–C": 40.1, "Molière": 55.15}, {"distance_Å": 1.3, "r²SCAN": 22.39, "LDA": 20.5, "PBE0": 22.78, "ωB97M-V": 23.12, "Hartree–Fock": 26.59, "MP2": 23.67, "CCSD(T)": 23.81, "ZBL": 24.36, "Kr–C": 28.52, "Molière": 39.01}, {"distance_Å": 1.4, "r²SCAN": 14.68, "LDA": 13.29, "PBE0": 15.1, "ωB97M-V": 15.71, "Hartree–Fock": 18.65, "MP2": 15.98, "CCSD(T)": 16.33, "ZBL": 17.55, "Kr–C": 20.48, "Molière": 27.76}, {"distance_Å": 1.5, "r²SCAN": 9.217, "LDA": 7.906, "PBE0": 9.701, "ωB97M-V": 10.19, "Hartree–Fock": 13.09, "MP2": 10.23, "CCSD(T)": 10.81, "ZBL": 12.81, "Kr–C": 14.82, "Molière": 19.86}, {"distance_Å": 1.6, "r²SCAN": 4.805, "LDA": 3.646, "PBE0": 5.283, "ωB97M-V": 5.715, "Hartree–Fock": 8.965, "MP2": 5.806, "CCSD(T)": 6.347, "ZBL": 9.454, "Kr–C": 10.8, "Molière": 14.27}, {"distance_Å": 1.8, "r²SCAN": -0.636, "LDA": -1.541, "PBE0": -0.186, "ωB97M-V": 0.157, "Hartree–Fock": 3.05, "MP2": 0.326, "CCSD(T)": 0.76, "ZBL": 5.318, "Kr–C": 5.821, "Molière": 7.447}, {"distance_Å": 2.0, "r²SCAN": -3.179, "LDA": -3.899, "PBE0": -2.73, "ωB97M-V": -2.46, "Hartree–Fock": 0.012, "MP2": -2.275, "CCSD(T)": -1.925, "ZBL": 3.104, "Kr–C": 3.187, "Molière": 3.936}], "closest_approach": {"about": "The turning point of a head-on collision with that energy in the centre-of-mass frame, by interpolating each method's energies.", "values": [{"energy_eV": 1, "distance_Å": {"r²SCAN": 1.723, "LDA": 1.683, "PBE0": 1.742, "ωB97M-V": 1.758, "Hartree–Fock": 1.877, "MP2": 1.766, "CCSD(T)": 1.788, "ZBL": 2.463, "Kr–C": 2.396, "Molière": 2.44}, "formulas'_errors_in_%_of_r²SCAN's_distance": {"ZBL": 43.0, "Kr–C": 39.1, "Molière": 41.7}, "of_the_methods_but_Hartree–Fock": {"spread_in_%_of_r²SCAN's_distance": 6.1, "against_ZBL": "all stop the atoms closer together"}}, {"energy_eV": 3, "distance_Å": {"r²SCAN": 1.652, "LDA": 1.619, "PBE0": 1.667, "ωB97M-V": 1.68, "Hartree–Fock": 1.802, "MP2": 1.685, "CCSD(T)": 1.702, "ZBL": 2.013, "Kr–C": 2.02, "Molière": 2.086}, "formulas'_errors_in_%_of_r²SCAN's_distance": {"ZBL": 21.9, "Kr–C": 22.3, "Molière": 26.3}, "of_the_methods_but_Hartree–Fock": {"spread_in_%_of_r²SCAN's_distance": 5.1, "against_ZBL": "all stop the atoms closer together"}}, {"energy_eV": 10, "distance_Å": {"r²SCAN": 1.484, "LDA": 1.458, "PBE0": 1.494, "ωB97M-V": 1.504, "Hartree–Fock": 1.574, "MP2": 1.504, "CCSD(T)": 1.517, "ZBL": 1.581, "Kr–C": 1.625, "Molière": 1.709}, "formulas'_errors_in_%_of_r²SCAN's_distance": {"ZBL": 6.5, "Kr–C": 9.5, "Molière": 15.1}, "of_the_methods_but_Hartree–Fock": {"spread_in_%_of_r²SCAN's_distance": 3.9, "against_ZBL": "all stop the atoms closer together"}}, {"energy_eV": 30, "distance_Å": {"r²SCAN": 1.227, "LDA": 1.208, "PBE0": 1.229, "ωB97M-V": 1.232, "Hartree–Fock": 1.267, "MP2": 1.234, "CCSD(T)": 1.238, "ZBL": 1.239, "Kr–C": 1.285, "Molière": 1.377}, "formulas'_errors_in_%_of_r²SCAN's_distance": {"ZBL": 0.9, "Kr–C": 4.7, "Molière": 12.2}, "of_the_methods_but_Hartree–Fock": {"spread_in_%_of_r²SCAN's_distance": 2.4, "against_ZBL": "all stop the atoms closer together"}}, {"energy_eV": 100, "distance_Å": {"r²SCAN": 0.952, "LDA": 0.946, "PBE0": 0.953, "ωB97M-V": 0.955, "Hartree–Fock": 0.966, "MP2": 0.954, "CCSD(T)": 0.956, "ZBL": 0.913, "Kr–C": 0.949, "Molière": 1.033}, "formulas'_errors_in_%_of_r²SCAN's_distance": {"ZBL": -4.1, "Kr–C": -0.2, "Molière": 8.5}, "of_the_methods_but_Hartree–Fock": {"spread_in_%_of_r²SCAN's_distance": 1.1, "against_ZBL": "all stop the atoms farther apart"}}, {"energy_eV": 300, "distance_Å": {"r²SCAN": 0.7, "LDA": 0.696, "PBE0": 0.7, "ωB97M-V": 0.701, "Hartree–Fock": 0.704, "MP2": 0.701, "CCSD(T)": 0.701, "ZBL": 0.661, "Kr–C": 0.688, "Molière": 0.744}, "formulas'_errors_in_%_of_r²SCAN's_distance": {"ZBL": -5.5, "Kr–C": -1.7, "Molière": 6.4}, "of_the_methods_but_Hartree–Fock": {"spread_in_%_of_r²SCAN's_distance": 0.7, "against_ZBL": "all stop the atoms farther apart"}}, {"energy_eV": 1000, "distance_Å": {"r²SCAN": 0.4492, "LDA": 0.4481, "PBE0": 0.4492, "ωB97M-V": 0.4495, "Hartree–Fock": 0.4503, "MP2": 0.4493, "CCSD(T)": 0.4495, "ZBL": 0.4381, "Kr–C": 0.4547, "Molière": 0.4736}, "formulas'_errors_in_%_of_r²SCAN's_distance": {"ZBL": -2.5, "Kr–C": 1.2, "Molière": 5.4}, "of_the_methods_but_Hartree–Fock": {"spread_in_%_of_r²SCAN's_distance": 0.3, "against_ZBL": "all stop the atoms farther apart"}}, {"energy_eV": 3000, "distance_Å": {"r²SCAN": 0.2908, "LDA": 0.2902, "PBE0": 0.2907, "ωB97M-V": 0.2909, "Hartree–Fock": 0.2913, "MP2": 0.2909, "CCSD(T)": 0.291, "ZBL": 0.2818, "Kr–C": 0.2894, "Molière": 0.2886}, "formulas'_errors_in_%_of_r²SCAN's_distance": {"ZBL": -3.1, "Kr–C": -0.5, "Molière": -0.8}, "of_the_methods_but_Hartree–Fock": {"spread_in_%_of_r²SCAN's_distance": 0.3, "against_ZBL": "all stop the atoms farther apart"}}]}, "momentum_transfer_cross_section": {"about": "The classical scattering integral of 1 − cos θ over the impact area, at that energy in the centre-of-mass frame, by our own quadrature. A calculated curve counts only where it's positive, so the pair's attraction is left out. The nuclear stopping is the energy that the moving atom loses to one at rest, integrated over the impact area, and so is that area times half its loss in a head-on collision. It's for the elements' mean masses, and leaves out electronic stopping.", "values": [{"energy_eV": 100, "area_Å²": {"r²SCAN": 3.37, "LDA": 3.31, "PBE0": 3.38, "ωB97M-V": 3.39, "Hartree–Fock": 3.5, "MP2": 3.39, "CCSD(T)": 3.4, "ZBL": 3.18, "Kr–C": 3.44, "Molière": 4.04}, "formulas'_errors_in_%_of_r²SCAN's_area": {"ZBL": -5.7, "Kr–C": 2.2, "Molière": 20.0}, "nuclear_stopping": {"S on Ca": {"energy_in_the_laboratory_eV": 180, "eV_Å²": {"r²SCAN": 300.0, "ZBL": 283.0}}, "Ca on S": {"energy_in_the_laboratory_eV": 225, "eV_Å²": {"r²SCAN": 375.0, "ZBL": 353.0}}}}, {"energy_eV": 300, "area_Å²": {"r²SCAN": 1.96, "LDA": 1.94, "PBE0": 1.96, "ωB97M-V": 1.97, "Hartree–Fock": 1.99, "MP2": 1.97, "CCSD(T)": 1.97, "ZBL": 1.73, "Kr–C": 1.88, "Molière": 2.22}, "formulas'_errors_in_%_of_r²SCAN's_area": {"ZBL": -11.7, "Kr–C": -4.4, "Molière": 13.3}, "nuclear_stopping": {"S on Ca": {"energy_in_the_laboratory_eV": 540, "eV_Å²": {"r²SCAN": 523.0, "ZBL": 462.0}}, "Ca on S": {"energy_in_the_laboratory_eV": 675, "eV_Å²": {"r²SCAN": 654.0, "ZBL": 578.0}}}}, {"energy_eV": 1000, "area_Å²": {"r²SCAN": 0.865, "LDA": 0.86, "PBE0": 0.865, "ωB97M-V": 0.867, "Hartree–Fock": 0.87, "MP2": 0.866, "CCSD(T)": 0.867, "ZBL": 0.801, "Kr–C": 0.866, "Molière": 0.98}, "formulas'_errors_in_%_of_r²SCAN's_area": {"ZBL": -7.4, "Kr–C": 0.1, "Molière": 13.3}, "nuclear_stopping": {"S on Ca": {"energy_in_the_laboratory_eV": 1800, "eV_Å²": {"r²SCAN": 769.0, "ZBL": 712.0}}, "Ca on S": {"energy_in_the_laboratory_eV": 2250, "eV_Å²": {"r²SCAN": 961.0, "ZBL": 890.0}}}}, {"energy_eV": 3000, "area_Å²": {"r²SCAN": 0.376, "LDA": 0.375, "PBE0": 0.376, "ωB97M-V": 0.377, "Hartree–Fock": 0.377, "MP2": 0.376, "CCSD(T)": 0.377, "ZBL": 0.354, "Kr–C": 0.378, "Molière": 0.393}, "formulas'_errors_in_%_of_r²SCAN's_area": {"ZBL": -6.0, "Kr–C": 0.4, "Molière": 4.5}, "nuclear_stopping": {"S on Ca": {"energy_in_the_laboratory_eV": 5400, "eV_Å²": {"r²SCAN": 1000.0, "ZBL": 943.0}}, "Ca on S": {"energy_in_the_laboratory_eV": 6750, "eV_Å²": {"r²SCAN": 1250.0, "ZBL": 1180.0}}}}]}, "electronic_states": {"about": "In r²SCAN. The screening is the energy as a share of the bare nuclei's repulsion. The spin is the excess of electrons with one spin over those with the other, or 2S. Where S² is well over S(S + 1), the determinant mixes several spin states, and its spin needn't be the true ground state's. Other methods' spins are given where their lowest configuration's differs. A dipole is positive if the second atom's end is. The next configuration's energy is over the lowest's, and is given only where one that was run lies within 1 eV. It has to differ in its numbers of σ, π, δ or φ electrons, or of doubly filled orbitals.", "values": [{"distance_Å": 0.15, "screening": 0.363, "electrons": "18 σ, 14 π, 4 δ", "spin": 2, "S²": 2.03, "highest_filled_level_eV": -5.25, "dipole_D": -1.21, "next_configuration_eV": 0.57, "starts_tried": 10}, {"distance_Å": 0.2, "screening": 0.278, "electrons": "18 σ, 14 π, 4 δ", "spin": 2, "S²": 2.05, "highest_filled_level_eV": -4.81, "dipole_D": -0.93, "spin_in_other_methods": {"Hartree–Fock": 4}, "next_configuration_eV": 0.35, "starts_tried": 18}, {"distance_Å": 0.25, "screening": 0.221, "electrons": "18 σ, 14 π, 4 δ", "spin": 2, "S²": 2.02, "highest_filled_level_eV": -4.06, "dipole_D": -2.0, "spin_in_other_methods": {"Hartree–Fock": 4}, "next_configuration_eV": 0.03, "starts_tried": 20}, {"distance_Å": 0.3, "screening": 0.182, "electrons": "19 σ, 13 π, 4 δ", "spin": 2, "S²": 2.0, "highest_filled_level_eV": -3.08, "dipole_D": -0.63, "next_configuration_eV": 0.05, "starts_tried": 15}, {"distance_Å": 0.35, "screening": 0.147, "electrons": "18 σ, 14 π, 4 δ", "spin": 2, "S²": 2.0, "highest_filled_level_eV": -2.07, "dipole_D": 5.34, "next_configuration_eV": 0.42, "starts_tried": 12}, {"distance_Å": 0.4, "screening": 0.118, "electrons": "18 σ, 14 π, 4 δ", "spin": 2, "S²": 2.0, "highest_filled_level_eV": -2.18, "dipole_D": 4.97, "starts_tried": 11}, {"distance_Å": 0.45, "screening": 0.0972, "electrons": "18 σ, 14 π, 4 δ", "spin": 2, "S²": 2.0, "highest_filled_level_eV": -2.56, "dipole_D": 4.83, "starts_tried": 11}, {"distance_Å": 0.5, "screening": 0.0812, "electrons": "18 σ, 14 π, 4 δ", "spin": 2, "S²": 2.01, "highest_filled_level_eV": -2.96, "dipole_D": 4.99, "starts_tried": 13}, {"distance_Å": 0.6, "screening": 0.0594, "electrons": "18 σ, 14 π, 4 δ", "spin": 2, "S²": 2.01, "highest_filled_level_eV": -3.47, "dipole_D": 4.61, "starts_tried": 14}, {"distance_Å": 0.7, "screening": 0.0455, "electrons": "18 σ, 15 π, 3 δ", "spin": 4, "S²": 6.01, "highest_filled_level_eV": -4.05, "dipole_D": 1.87, "spin_in_other_methods": {"LDA": 2, "PBE0": 2, "ωB97M-V": 2, "Hartree–Fock": 6, "MP2": 2, "CCSD(T)": 2}, "next_configuration_eV": 0.08, "starts_tried": 24}, {"distance_Å": 0.8, "screening": 0.0344, "electrons": "18 σ, 16 π, 2 δ", "spin": 2, "S²": 2.37, "highest_filled_level_eV": -4.16, "dipole_D": 2.07, "spin_in_other_methods": {"Hartree–Fock": 6, "MP2": 0}, "next_configuration_eV": 0.57, "starts_tried": 27}, {"distance_Å": 0.9, "screening": 0.0248, "electrons": "18 σ, 16 π, 2 δ", "spin": 2, "S²": 2.01, "highest_filled_level_eV": -2.3, "dipole_D": 1.8, "next_configuration_eV": 0.29, "starts_tried": 21}, {"distance_Å": 1.0, "screening": 0.0174, "electrons": "19 σ, 16 π, 1 δ", "spin": 2, "S²": 2.0, "highest_filled_level_eV": -2.88, "dipole_D": 1.61, "next_configuration_eV": 0.71, "starts_tried": 17}, {"distance_Å": 1.1, "screening": 0.0122, "electrons": "19 σ, 16 π, 1 δ", "spin": 2, "S²": 2.0, "highest_filled_level_eV": -2.17, "dipole_D": 1.73, "spin_in_other_methods": {"LDA": 0, "PBE0": 0, "ωB97M-V": 0, "MP2": 0, "CCSD(T)": 0}, "next_configuration_eV": 0.09, "starts_tried": 14}, {"distance_Å": 1.2, "screening": 0.00871, "electrons": "20 σ, 16 π", "spin": 0, "S²": 0.0, "highest_filled_level_eV": -2.97, "dipole_D": 1.29, "next_configuration_eV": 0.42, "starts_tried": 12}, {"distance_Å": 1.3, "screening": 0.00632, "electrons": "20 σ, 16 π", "spin": 2, "S²": 2.0, "highest_filled_level_eV": -2.74, "dipole_D": -0.78, "spin_in_other_methods": {"LDA": 0, "PBE0": 0, "ωB97M-V": 0, "CCSD(T)": 0}, "next_configuration_eV": 0.12, "starts_tried": 13}, {"distance_Å": 1.4, "screening": 0.00446, "electrons": "20 σ, 16 π", "spin": 2, "S²": 2.0, "highest_filled_level_eV": -3.15, "dipole_D": 0.9, "starts_tried": 13}, {"distance_Å": 1.5, "screening": 0.003, "electrons": "20 σ, 16 π", "spin": 0, "S²": 0.1, "highest_filled_level_eV": -2.85, "dipole_D": 1.82, "spin_in_other_methods": {"Hartree–Fock": 2}, "next_configuration_eV": 0.19, "starts_tried": 12}, {"distance_Å": 1.6, "screening": 0.00167, "electrons": "20 σ, 16 π", "spin": 0, "S²": 0.0, "highest_filled_level_eV": -3.21, "dipole_D": 3.84, "next_configuration_eV": 0.86, "starts_tried": 8}, {"distance_Å": 1.8, "screening": -0.000249, "electrons": "20 σ, 16 π", "spin": 0, "S²": 0.0, "highest_filled_level_eV": -3.89, "dipole_D": 6.6, "starts_tried": 10}, {"distance_Å": 2.0, "screening": -0.00138, "electrons": "20 σ, 16 π", "spin": 0, "S²": 0.0, "highest_filled_level_eV": -4.28, "dipole_D": 8.46, "starts_tried": 8}]}, "convergence_with_the_basis": [{"distance_Å": 0.3, "r²SCAN_eV": {"double_zeta": 2826.5, "triple_zeta": 2802.9, "quadruple_zeta": 2801.0}, "triple_over_quadruple_in_%": 0.1}, {"distance_Å": 0.7, "r²SCAN_eV": {"double_zeta": 305.5, "triple_zeta": 299.4, "quadruple_zeta": 299.0}, "triple_over_quadruple_in_%": 0.1}, {"distance_Å": 1.2, "r²SCAN_eV": {"double_zeta": 34.48, "triple_zeta": 33.46, "quadruple_zeta": 33.36}, "triple_over_quadruple_in_%": 0.3}, {"distance_Å": 1.6, "r²SCAN_eV": {"double_zeta": 5.137, "triple_zeta": 4.805, "quadruple_zeta": 4.779}, "triple_over_quadruple_in_%": 0.5}], "against_VASP": {"about": "How close VASP's PAW files can come. These are other runs than those above: r²SCAN without spin and with Fermi smearing of 0.3 eV, for the pair and its atoms, so that both codes treat spin and occupations alike. The values are free energies. VASP had its PBE-made files, a cubic box of 11 Å and the stated cutoff. Its error is against PySCF with all electrons, and includes those of its frozen cores, its overlapping spheres, its cutoff and its box, and that of PySCF's basis. The box's reached 3.5% in tests with Cs, at 3 eV. VASP's error is given as a percentage only where the all-electron repulsion is over 3 eV. A null is a run that didn't converge or finish, as VASP's may not where its spheres overlap far.", "values": [{"distance_Å": 0.7, "all_electrons_eV": 299.5, "VASP_eV": {"S and Ca_pv at 400 eV": 147.9, "S and Ca_sv at 400 eV": 208.5, "S_h and Ca_sv_GW at 900 eV": 260.0}, "error_in_%": {"S and Ca_pv at 400 eV": -50.6, "S and Ca_sv at 400 eV": -30.4, "S_h and Ca_sv_GW at 900 eV": -13.2}}, {"distance_Å": 0.8, "all_electrons_eV": 197.9, "VASP_eV": {"S and Ca_pv at 400 eV": 94.91, "S and Ca_sv at 400 eV": 133.2, "S_h and Ca_sv_GW at 900 eV": 170.9}, "error_in_%": {"S and Ca_pv at 400 eV": -52.0, "S and Ca_sv at 400 eV": -32.7, "S_h and Ca_sv_GW at 900 eV": -13.7}}, {"distance_Å": 0.9, "all_electrons_eV": 126.4, "VASP_eV": {"S and Ca_pv at 400 eV": 63.19, "S and Ca_sv at 400 eV": 88.52, "S_h and Ca_sv_GW at 900 eV": 112.3}, "error_in_%": {"S and Ca_pv at 400 eV": -50.0, "S and Ca_sv at 400 eV": -29.9, "S_h and Ca_sv_GW at 900 eV": -11.1}}, {"distance_Å": 1.0, "all_electrons_eV": 79.78, "VASP_eV": {"S and Ca_pv at 400 eV": 43.99, "S and Ca_sv at 400 eV": 60.44, "S_h and Ca_sv_GW at 900 eV": 73.71}, "error_in_%": {"S and Ca_pv at 400 eV": -44.9, "S and Ca_sv at 400 eV": -24.2, "S_h and Ca_sv_GW at 900 eV": -7.6}}, {"distance_Å": 1.1, "all_electrons_eV": 50.72, "VASP_eV": {"S and Ca_pv at 400 eV": 32.05, "S and Ca_sv at 400 eV": 41.85, "S_h and Ca_sv_GW at 900 eV": 48.44}, "error_in_%": {"S and Ca_pv at 400 eV": -36.8, "S and Ca_sv at 400 eV": -17.5, "S_h and Ca_sv_GW at 900 eV": -4.5}}, {"distance_Å": 1.2, "all_electrons_eV": 32.96, "VASP_eV": {"S and Ca_pv at 400 eV": 24.21, "S and Ca_sv at 400 eV": 29.32, "S_h and Ca_sv_GW at 900 eV": 32.17}, "error_in_%": {"S and Ca_pv at 400 eV": -26.5, "S and Ca_sv at 400 eV": -11.0, "S_h and Ca_sv_GW at 900 eV": -2.4}}, {"distance_Å": 1.3, "all_electrons_eV": 22.0, "VASP_eV": {"S and Ca_pv at 400 eV": 18.62, "S and Ca_sv at 400 eV": 20.65, "S_h and Ca_sv_GW at 900 eV": 21.72}, "error_in_%": {"S and Ca_pv at 400 eV": -15.4, "S and Ca_sv at 400 eV": -6.1, "S_h and Ca_sv_GW at 900 eV": -1.3}}, {"distance_Å": 1.4, "all_electrons_eV": 14.47, "VASP_eV": {"S and Ca_pv at 400 eV": 13.94, "S and Ca_sv at 400 eV": 14.1, "S_h and Ca_sv_GW at 900 eV": 14.36}, "error_in_%": {"S and Ca_pv at 400 eV": -3.7, "S and Ca_sv at 400 eV": -2.5, "S_h and Ca_sv_GW at 900 eV": -0.7}}, {"distance_Å": 1.5, "all_electrons_eV": 8.726, "VASP_eV": {"S and Ca_pv at 400 eV": 9.268, "S and Ca_sv at 400 eV": 8.784, "S_h and Ca_sv_GW at 900 eV": 8.67}, "error_in_%": {"S and Ca_pv at 400 eV": 6.2, "S and Ca_sv at 400 eV": 0.7, "S_h and Ca_sv_GW at 900 eV": -0.6}}, {"distance_Å": 1.6, "all_electrons_eV": 4.415, "VASP_eV": {"S and Ca_pv at 400 eV": 5.08, "S and Ca_sv at 400 eV": 4.582, "S_h and Ca_sv_GW at 900 eV": 4.366}, "error_in_%": {"S and Ca_pv at 400 eV": 15.1, "S and Ca_sv at 400 eV": 3.8, "S_h and Ca_sv_GW at 900 eV": -1.1}}, {"distance_Å": 1.8, "all_electrons_eV": -0.983, "VASP_eV": {"S and Ca_pv at 400 eV": -0.585, "S and Ca_sv at 400 eV": -0.856, "S_h and Ca_sv_GW at 900 eV": -1.021}}, {"distance_Å": 2.0, "all_electrons_eV": -3.527, "VASP_eV": {"S and Ca_pv at 400 eV": -3.283, "S and Ca_sv at 400 eV": -3.445, "S_h and Ca_sv_GW at 900 eV": -3.546}}]}, "notes_on_the_results": {"doubts": ["At 1.3 Å a coupled-cluster amplitude is over 0.25, so one determinant describes the pair poorly, and MP2 and CCSD(T) are less sure there."]}, "run_times": ["a free atom's levels in PySCF, in r²SCAN and then Hartree–Fock, to choose its frozen core, 2 runs (1 atoms): 3 s each on 16 vCPUs (AMD EPYC).", "all-electron runs of a free atom in PySCF: a search of its configurations in r²SCAN, and then LDA, PBE0, ωB97M-V, Hartree–Fock, MP2 and CCSD(T), 2 runs (1 atoms): 21 to 37 s each on 16 vCPUs (AMD EPYC).", "all-electron runs of the pair at each distance in PySCF: a search of its configurations in r²SCAN, and then LDA, PBE0, ωB97M-V, Hartree–Fock, MP2 and CCSD(T) (2 atoms): 3,881 s on 16 vCPUs (Intel Xeon).", "a search of the pair's configurations, in all-electron Hartree–Fock in PySCF (2 atoms): 255 s on 16 vCPUs (Intel Xeon).", "all-electron r²SCAN single points without spin in PySCF, of the pair and its atoms (2 atoms): 62 s on 16 vCPUs (Intel Xeon)."]}